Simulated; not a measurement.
{"formula": "Y8Ge3PSe3", "space_group": "R-3m", "property": "electric field gradients and quadrupole couplings", "method": {"name": "r²SCAN+rVV10", "program": "dft", "known_error": "In our tests on 74 crystals, 83 quadrupole couplings of various elements lay typically 10% from the measured ones, and within 25% four times in five, though small ones can be far off."}, "notes": ["The gradients are for atoms at rest. Vzz is the tensor's principal value of largest size. A coupling is the size of eQVzz/h, for the isotope's tabulated quadrupole moment Q (Stone, IAEA, INDC(NDS)-0833, 2021). A site's number counts its element's sites in the structure's order."], "caution": "Some of these results are doubtful; see the notes after them.", "values": {"sites": {"Y1": {"Vzz_1e21_V_per_m2": 0.77, "asymmetry": 0.0}, "Y2": {"Vzz_1e21_V_per_m2": 3.83, "asymmetry": 0.22}, "Ge": {"Vzz_1e21_V_per_m2": 1.92, "asymmetry": 0.06, "Vzz_axis": "at 48° to its shortest bond (to Y)", "isotope": "73Ge", "quadrupole_coupling_size_MHz": 9.09, "highest_NQR_line_MHz": 1.51}, "P": {"Vzz_1e21_V_per_m2": 0.72, "asymmetry": 0.0}, "Se": {"Vzz_1e21_V_per_m2": -3.21, "asymmetry": 0.02}}}, "structure": {"cell": {"a": 8.185, "c": 19.944}, "sites": [["Y", "6c", 0, 0, 0.2459], ["Y", "18h", 0.1661, 0.8339, 0.5787], ["Ge", "9d", 0.5, 0, 0.5], ["P", "3b", 0, 0, 0.5], ["Se", "9e", 0.5, 0, 0]], "relaxed_in": "r²SCAN+rVV10", "starting_structure": "a calculated one from the Alexandria database"}, "ground_state": {"method": "r²SCAN+rVV10", "program": "dft", "energy_above_hull_meV_per_atom": 77, "magnetic_order": "none"}, "notes_on_the_results": {"notes": ["Among the atoms of Ge, Vzz lies along 3 different directions.", "By Löwdin's projections, Ge's p orbital along the axis of Vzz holds 1.16 electrons, and the two across it 1.14 each on average. These counts move charge from anions to cations, so they compare only between sites with like neighbours, and to about 0.03 electron. In our tests an imbalance of under 0.2 electron followed the gradient poorly.", "At Y1, Y2, P and Se, a coarser mesh of k-points may change the gradient by up to a quarter, or by 0.04 × 10²¹ V/m² where it is small."]}, "run_times": {"this_property": ["r²SCAN+rVV10 single point with electric field gradients, 2 runs (15 atoms): 20 s (6×6×6 k-mesh) and 44 s (8×8×8 k-mesh) on 16 vCPUs (Intel Xeon).", "r²SCAN+rVV10 single point (15 atoms, 6×6×6 k-mesh): 11 s on 16 vCPUs (AMD EPYC).", "Together these used 20 vCPU-minutes."]}}